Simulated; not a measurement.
{"formula": "Na2USe4", "space_group": "Cmmm", "property": "refractive index and optical absorption", "method": {"name": "r²SCAN with spin–orbit coupling, by independent particles, with the shift that would give HSE06's gap without the coupling, and without excitons, local fields or phonons", "program": "dft", "known_error": "In our tests it missed 15 measured gaps of compounds of Tl, Pb or Bi by 0.4 eV on average, mostly too low, and eight refractive indices were 4% too high."}, "notes": ["Each transition is smeared by 0.1 eV, which limits how well an onset is placed.", "The remaining notes are on the crystal's structure and ground state.", "The ground state's two gaps alone don't show whether spin–orbit coupling has inverted the bands.", "With spin–orbit coupling a gap in r²SCAN+rVV10 is usually too narrow, unless the bands are inverted, so it needn't be nearer the real one than the gap without."], "caution": "Some of these results are doubtful; see the notes after them.", "structure": {"cell": {"a": 8.166, "b": 11.856, "c": 4.182}, "sites": [["Na", "4e", 0.25, 0.25, 0], ["U", "2c", 0.5, 0, 0.5], ["Se", "4g", 0.2819, 0, 0], ["Se", "4j", 0, 0.2802, 0.5]], "relaxed_in": "r²SCAN+rVV10", "starting_structure": "a calculated one from the Alexandria database"}, "values": {"refractive_index_at_long_wavelengths": 2.54, "electronic_permittivity": 6.45, "refractive_index_at_589_nm": 2.95, "refractive_index_at_589_nm_by_polarisation": {"along a": 2.42, "along b": 2.98, "along c": 3.42}, "birefringence_at_long_wavelengths": 0.564, "birefringence_at_589_nm": 0.998, "abbe_number": null, "onset_of_direct_absorption_at_1_per_μm_eV": 1.33, "onset_above_band_gap_eV": 0.41, "onset_of_direct_absorption_at_10_per_μm_eV": 2.02, "direct_absorption_at_589_nm_per_μm": 15, "efficiency_of_an_ideal_solar_cell_0.5_μm_thick_by_direct_absorption_percent": 19.9}, "ground_state": {"method": "r²SCAN+rVV10", "program": "dft", "energy_above_hull_meV_per_atom": 132, "magnetic_order": "none"}, "notes_on_the_results": {"notes": ["Every transition is moved up by 0.88 eV, which without the coupling would make the least direct gap 1.54 eV, as in HSE06. The coupling narrows r²SCAN's least direct gap by 0.20 eV, to 0.46 eV, which the shift makes 1.33 eV. It narrows r²SCAN's band gap by 0.28 eV, and the same change turns the 1.20 eV in HSE06 into 0.92 eV.", "Some polarisation reaches 1 per μm at 1.33 eV, and at 1.52 eV all of them do, a spread of 0.19 eV. By axis, it is first reached at 1.52 eV along a, 1.35 eV along b and 1.33 eV along c.", "Up to 8 eV, the mean ε₂, smoothed by 0.1 eV, has 6 peaks, of which the lowest in energy and the most prominent are 2.1 at 1.6 eV, 5.1 at 3.3 eV, 5.2 at 4.4 eV and 5.5 at 5.9 eV.", "Light of 589 nm lies above the direct gap, so the index there is the real part of a complex one, which we haven't tested and which can change fast with the wavelength. The mean index doesn't rise from 656 nm to 486, where it is 2.92 and 2.61, so it has no Abbe number.", "Sunlight (AM1.5G) offers 52.0 mA/cm² above the band gap of 0.92 eV, of which a film 500 nm thick on a mirror, with no reflection at its front, absorbs 34.6 by direct transitions. With only the radiative loss of a perfect absorber with that gap, a film's efficiency would be 19.9%. With so indirect a gap a real film also absorbs with a phonon's help, as silicon does, and could be far more efficient. That is as uncertain as the absorption near the edge.", "Without the coupling, by the same functional and shift, absorption would reach 1 per μm at 1.56 eV, which is 0.36 eV above its band gap of 1.20 eV; the spread between polarisations would be 0.25 eV; at 589 nm the absorption would be 7.8 per μm and the index 2.67; a film's efficiency would be 22.2%.", "With an empty 5f shell, the real absorption can begin far under HSE06's gap. UO₃'s begins about 1 eV under it (Wei et al., Chem. Sci. 16, 6744, 2025), and uranyl salts absorb from 2.5 eV (Skrodzki et al., Sci. Rep. 8, 11629, 2018), though our HSE06 gives UO₂F₂ a gap of 5.0 eV. The shift exceeds the unshifted direct gap with the coupling, so the strength of the absorption near the edge is uncertain. r²SCAN misplaces the f levels of uranium, so the transitions from or to them are unreliable.", "The remaining notes are on the crystal's structure and ground state.", "At its size, the gap in r²SCAN+rVV10 is typically 20 to 40% too narrow, by our tests, and can be under half the real one."]}, "run_times": {"this_property": ["r²SCAN single point, 2 runs (7 atoms): 10 s (54 k-points) and 21 s (224 k-points) on 4 vCPUs (Intel Xeon).", "r²SCAN single point with band energies, 2 runs (7 atoms, 120 k-points): 16 s (bands at 19 k-points) and 32 s (bands at 125 k-points) on 4 vCPUs (Intel Xeon).", "HSE06 single point with band energies (7 atoms, 105 k-points, bands at 5 k-points): 60 s on 16 vCPUs (AMD EPYC).", "r²SCAN+SOC single point with band energies (7 atoms, 80 k-points, with a search for the band edges over many further k-points): 12 s on 16 vCPUs (Intel Xeon).", "r²SCAN+SOC ground state and band symmetries (7 atoms, 96 k-points): 18 s on 16 vCPUs (AMD EPYC).", "r²SCAN+SOC single point with independent-particle optics (7 atoms, 150 k-points, 4,050-point k-mesh for the optics, 98 empty bands): 25 min on 32 vCPUs (Intel Xeon).", "r²SCAN single point with independent-particle optics (7 atoms, 150 k-points, 4,050-point k-mesh for the optics, 97 bands): 66 s on 16 vCPUs (Intel Xeon).", "r²SCAN single point with independent-particle optics (7 atoms, 144 k-points, 72-point k-mesh for the optics, 97 bands, k·p interpolation between the k-points): 88 s on 4 vCPUs (Intel Xeon).", "Together these used 14 vCPU-hours."]}}